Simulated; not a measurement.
{"formula": "Sc2GeSi", "space_group": "P2_1/m", "property": "optical response and colour of a metal", "method": {"name": "r²SCAN", "program": "dft", "known_error": "In our tests on 21 metals, its reflectance near 633 nm missed the measured one by 4 percentage points in the median, but by 19 to 28 in copper, TiN and AuAl₂, and in an earlier test by 38 in VN."}, "notes": ["The spectrum is that of independent particles, without local fields or spin–orbit coupling. The free electrons' damping isn't calculated, but taken as 0.1 eV. The transitions between bands are smeared by 0.1 eV, and their lifetimes, which would smooth peaks and dips, are left out.", "A reflectance is a flat surface's at normal incidence, and the colour is that of its mirror reflection in daylight. They and ε are means over polarisations. The film is free-standing and has that mean ε, and the sunlight is AM1.5G. The sphere is far smaller than the wavelength, and a value for a range is a mean over photon energy. The dip is the lowest clear local minimum from 390 to 750 nm, and its place is only rough.", "The lowest plasmon is taken as the first energy at which ε₁ rises through zero with an ε₂ under 2, or under 5 if that zero is sharp. The strongest peak of energy loss can lie far higher. Over 8 eV ε₁ often grazes zero, so the plasmon can be many eV wide, and another zero could have counted. Its energy hasn't been tested against measurement."], "values": {"unscreened_plasma_energy_of_free_electrons_eV": 3.88, "least_unscreened_plasma_energy_over_polarisations_eV": 2.16, "polarisation_of_plasmon_and_onset": "in the direction in which the crystal conducts best", "lowest_plasmon_eV": 16.2, "interband_onset_eV": null, "reflectance_percent": {"450 nm": 45, "550 nm": 41, "633 nm": 41, "650 nm": 42}, "permittivity_at_633_nm": {"ε1": 6.0, "ε2": 13}, "dip_in_reflectance": {"wavelength_nm": 570, "reflectance_percent": 41}, "interband_ε2": {"0.5 eV": 9.7, "0.75 eV": 23, "1 eV": 28, "1.25 eV": 16, "1.5 eV": 13, "2 eV": 13, "3 eV": 14, "5 eV": 12}, "colour_CIELAB": {"L*": 71, "a*": 0, "b*": -4, "C*": 4}, "sunlight_absorbed_by_an_opaque_piece_percent": 51, "daylight_through_a_10_nm_film_percent": 32, "width_of_hyperbolic_range_eV": 0.31, "absorption_of_a_small_sphere_in_water_um2_per_um3": {"400 to 700 nm": 13, "700 to 1350 nm": 7.5}, "mean_interband_ε2_from_800_to_2500_nm": 20}, "structure": {"cell": {"a": 5.379, "b": 3.71, "c": 7.81, "beta": 107.79}, "sites": [["Sc", "2e", 0.2028, 0.25, 0.429], ["Sc", "2e", 0.7113, 0.25, 0.9328], ["Ge", "2e", 0.621, 0.25, 0.2928], ["Si", "2e", 0.1237, 0.25, 0.7921]], "relaxed_in": "r²SCAN", "starting_structure": "a calculated one from the Alexandria database"}, "ground_state": {"method": "r²SCAN", "program": "dft", "energy_above_hull_meV_per_atom": 8, "magnetic_order": "none"}, "notes_on_the_results": {"notes": ["The free electrons' plasma energy is 3.88 eV (5.7 along b, 2.8 at 17° from a and 2.2 at 35° from c). The plasmon is given for light polarised in the direction in which the crystal conducts best. That polarisation's ε₁ first rises through zero at 1.43 eV, but with an ε₂ of 9.9 that is too damped to count as a plasmon. The lowest zero that is sharp, or has little loss, is the plasmon at 16.20 eV.", "Up to 8 eV, the mean ε₂ of the transitions between bands has local peaks of 35 at 0.9 eV and 16 at 2.6 eV. For light polarised in the direction in which the crystal conducts best, the ε₂ of the transitions between bands is already over 1 at 0.3 eV, the lowest energy that is looked at, so no onset is given. A clear window, in which it stays under 1 just above the plasmon, is looked for only where the plasmon lies under 5 eV.", "At 633 nm, depending on the polarisation, the reflectance runs from 40 to 43%, a contrast of 4 points by the unrounded values.", "The absorption of a small sphere of it in water has no strong, clear peak between 0.5 and 5 eV, but rises to 44 μm² per μm³ by 5 eV. The sphere's plasmon needs ε₁ near −3.5 and a small ε₂.", "From 0.52 eV to 0.83 eV the crystal is hyperbolic: ε₁ is negative for one polarisation and positive for another, and in both larger in size than ε₂. The loss matters least at 0.64 eV, where ε is −59 + 17i along b and 20 + 15i at 40° from c. Its lower end is set by the positive ε₁, and just beyond it ε is 14 + 14i at 39° from c. Its upper end is set by the positive ε₁, and just beyond it ε is 21 + 21i at 41° from c."]}, "run_times": {"this_property": ["r²SCAN single point with independent-particle optics (8 atoms, 384 k-points, 192-point k-mesh for the optics, 106 bands, k·p interpolation between the k-points): 77 s on 4 vCPUs (AMD EPYC)."]}}